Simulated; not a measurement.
{"formula": "Ba2SrCa", "space_group": "F-43m", "property": "magnetic ground state among collinear orders", "method": {"name": "r²SCAN", "program": "dft", "known_error": "On metals with no moment on V to Ni or in an f shell in our tests, it told rightly whether a magnet has a net moment or is an antiferromagnet in 4 of 7, gave moments to 7 of 18 that have no magnetic order, and made weak magnets' moments several times too large. Its competing phases and elements may have used any of our builds. Put on one zero, their energies agreed within 0.13 meV per atom in nine of ten, but about one magnetic run in fifty ended in another state."}, "notes": ["The moments are spins alone, and a site's is that within a sphere whose radius is about 0.4 of its atom's shortest bond.", "A label such as Ba1 counts that element's sites, in the structure's order."], "caution": "Some of these results are doubtful; see the notes after them.", "structure": {"cell": {"a": 9.641}, "sites": [["Ba", "4a", 0, 0, 0], ["Ba", "4c", 0.25, 0.25, 0.25], ["Sr", "4b", 0.5, 0.5, 0.5], ["Ca", "4d", 0.75, 0.75, 0.75]], "relaxed_in": "r²SCAN", "starting_structure": "a calculated one from the Open Quantum Materials Database"}, "values": {"magnetic_order": "antiferromagnetic", "kind_of_order_is_decided_in_this_method": true, "net_moment_μB_per_formula_unit": 0.0, "site_moments_μB": {"Ba1": [0.17, -0.17], "Ba2": [0.11, -0.11], "Sr": [0.11, -0.11], "Ca": [0.09, -0.09]}, "list_of_orders": [{"order": "the ground state's order (spins opposed in half of the Ba1–Ba1 pairs at 6.82 Å)", "energy_meV_per_magnetic_atom": -6.8}, {"order": "parallel spins (0.1 μB on Ba)", "energy_meV_per_magnetic_atom": -1.1}, {"order": "no moments", "energy_meV_per_magnetic_atom": 0}]}, "ground_state": {"method": "r²SCAN", "program": "dft", "energy_above_hull_meV_per_atom": 23}, "notes_on_the_results": {"notes": ["By their coarse meshes of k-points, the list's energies can be several meV off.", "Spins are opposed in 1/4 of the Ba1–Ba2 pairs at 4.17 Å and in 3/4 of the Ba1–Ca pairs at 4.17 Å. Only some starts reach its moments, and DFT often gives such a metal moments that the real one lacks, so this one's may not be real.", "This is the lowest state found from five collinear starts. The list's distances and energies, per Ba or Sr or Ca atom, are from rougher runs with fewer k-points, on the structure relaxed from parallel spins. With the two compared states relaxed and with the full k-points, this state lies 7.2 meV per Ba or Sr or Ca atom below the state without moments.", "In its magnetic order, a distortion strains the crystal by up to 0.2% and shifts atoms by up to 0.05 Å, which is averaged out in the structure that is given."]}}